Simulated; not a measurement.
{"formula": "Y3ScO6", "space_group": "Ia-3", "property": "point defect", "of": {"defect": "Y on Sc's site"}, "method": {"name": "HSE06 supercell at one k-point, with the atoms held where r²SCAN left them after a search in PBEsol, and corrected for its size", "program": "VASP 6.6.1, with our DFT code for the band gap and the permittivities, and pydefect 0.10.1 for the correction", "known_error": "This sort of defect wasn't checked systematically, but donors' levels deeper than 0.1 eV were 0.3 eV from measured ones on average, and anion vacancies' 0.5 eV."}, "notes": ["An electron that might trap itself beside it wasn't sought.", "The remaining notes are on the crystal's structure and ground state.", "The gap in r²SCAN is typically 20 to 30% too narrow, by our tests."], "caution": "Some of these results are doubtful; see the notes after them.", "values": {"stable_charges": null, "transition_levels": null}, "structure": {"cell": {"a": 10.421}, "sites": [["Y", "24d", 0.2856, 0, 0.25], ["Sc", "8a", 0, 0, 0], ["O", "48e", 0.0921, 0.1357, 0.6277]], "relaxed_in": "r²SCAN", "starting_structure": "an ordered model of a disordered alloy, made by putting other elements into a structure from the Materials Project or the Crystallography Open Database and relaxing it with the learned potential PET-OMat"}, "ground_state": {"method": "r²SCAN", "program": "our DFT code", "energy_above_hull_meV_per_atom": 29, "magnetic_order": "none"}, "notes_on_the_results": {"notes": ["Charges from +2 to −2 were calculated, in a supercell of 80 atoms whose images lie 10.4 Å apart. There, at one mean-value k-point, away from Γ, VASP relaxed 15 defect structures with PBEsol, and then, with r²SCAN, the best at each charge that the defect held. A relaxation stops, often at its first step in the second functional, once it is predicted to gain under 4 meV more in the first or 8 meV in the second, and that gain is counted. One that runs out of steps may have up to 50 meV left. The size correction (after Kumagai and Oba) uses a static permittivity of 14.5.", "VASP then ran HSE06 on four of the defect's structures and on the perfect cell, with the atoms held. Those are the states that were stable in r²SCAN or might become so, and the hybrid hasn't tested any other charge. The valence-band top is the perfect cell's highest level, moved by r²SCAN's step from its k-point to the true top, and the gap of 5.4 eV is HSE06's by our DFT code.", "Its levels in HSE06 aren't settled, since the study in r²SCAN, with self-interaction taken out, traps a hole on it, and the hybrid binds it less than that study does, and by under 0.6 eV if at all, on a structure from that study.", "Counting from the valence-band top, the study from r²SCAN's energies, in the same gap, has (+1/0) at 0.55 eV; (0/−1) at 5.14 eV; (−1/−2) at 5.28 eV. That study's energy at a charge of +1 isn't plain r²SCAN's, whose self-interaction tends to spread a carrier. The trapped hole's energy is taken from its orbital, as calculated in the same structure without that carrier. Not all of that study's levels are settled.", "These further numbers aren't settled. By HSE06's own states, at +1, 0, −1 and −2, (+1/0) lies 0.19 eV above the valence-band top, and (0/−1) lies 0.12 eV below the conduction-band bottom.", "The remaining notes are on the crystal's structure and ground state.", "The crystal lies 29 meV per atom above another structure of this formula, one built by analogy with a form of Ho₃ScO₆, in space group R-3."]}, "run_times": {"this_property": ["Our DFT code, r²SCAN single point (40 atoms, 3×3×3 k-mesh): 14 s on 4 vCPUs (Intel Xeon).", "Our DFT code, HSE06 single point with band energies (40 atoms, 2×2×2 k-mesh, bands at 1 k-point): 62 s on 16 vCPUs (AMD EPYC).", "Our DFT code, r²SCAN single point with band energies (40 atoms, 32 k-points, bands at 4 k-points): 19 s on 4 vCPUs (Intel Xeon).", "Our DFT code, r²SCAN DFPT Γ-point phonons, permittivity and Born charges with their ground state (40 atoms, 3×3×3 k-mesh, further k-points of its own for the field's response): 97 s on 16 vCPUs (AMD EPYC).", "pydefect, finite-size charge corrections, 21 runs: 2 to 4 s each on 4 vCPUs, summing to 50 s.", "Its runs, timed or not, include those on the perfect crystal, and the semilocal search for the defect's structures."]}}